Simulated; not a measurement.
{"formula": "LaRh3Al2", "space_group": "P6/mmm", "property": "relaxed structure and formation energy", "method": {"name": "r²SCAN", "program": "dft", "known_error": "On alloys and other crystals with few anions or none in our tests, it missed measured formation enthalpies by 0.05 eV per atom and volumes by 1.5% on average. Its competing phases and elements may have used any of our builds. Put on one zero, their energies agreed within 0.13 meV per atom in nine of ten, but about one magnetic run in fifty ended in another state."}, "notes": ["A learned potential took the relaxation's first steps, and DFT finished it. No distortion of lower symmetry was looked for, except any that an order of spins or orbitals brings, so the crystal may be unstable against one.", "The hull is built from a list of measured and predicted phases of these elements, in the same method. Most of those were relaxed by a learned potential and then loosely by DFT, which in a few left the potential's cell as it was.", "In our tests the cohesive energies of 22 transition metals missed by 0.4 eV per atom on average, and a compound carries its elements' errors in proportion.", "The states at the Fermi level are averaged over about 0.1 eV.", "The formation energy is relative to double hcp La, fcc Rh and fcc Al.", "Our list of phases has no other structure of this formula, so none was compared."], "structure": {"cell": {"a": 5.692, "c": 3.726}, "sites": [["La", "1a", 0, 0, 0], ["Rh", "3g", 0.5, 0, 0.5], ["Al", "2c", "1/3", "2/3", 0]], "relaxed_in": "r²SCAN", "before_relaxation": {"source": "a calculated one from the Alexandria database", "space_group": "P6/mmm", "cell": {"a": 5.697, "c": 3.781}, "sites": [["La", "1a", 0, 0, 0], ["Rh", "3g", 0.5, 0, 0.5], ["Al", "2c", "1/3", "2/3", 0]]}}, "values": {"formation_energy_eV_per_atom": -0.954, "energy_above_hull_meV_per_atom": 94, "cohesive_energy_eV_per_atom": 5.53, "band_gap_eV": 0.0, "states_at_fermi_level_per_eV_per_atom": 0.52, "unenhanced_sommerfeld_coefficient_mJ_per_K2_per_mol_of_atoms": 1.22, "density_g_per_cm3": 7.97, "volume_Å3_per_atom": 17.43, "magnetic_order": "none", "dimensions_of_bonding": 3, "is_polar": false, "nearest_neighbours_Å": {"Rh–Al": 2.48, "La–Al": 3.29}, "neighbours": {"La": "6 Al at 3.29 Å, 12 Rh at 3.40 Å and 2 La at 3.73 Å", "Rh": "4 Al at 2.48 Å, 4 Rh at 2.85 Å and 4 La at 3.40 Å", "Al": "6 Rh at 2.48 Å, 3 La at 3.29 Å and 3 Al at 3.29 Å"}, "lowest_mixture_of_other_formulas": [{"formula": "RhAl", "space_group": "Pm-3m", "share_of_atoms": 0.667, "formation_energy_eV_per_atom": -1.167, "structure_is_from": "the Materials Project"}, {"formula": "LaRh", "space_group": "P6_3/mmc", "share_of_atoms": 0.333, "formation_energy_eV_per_atom": -0.812, "structure_is_from": "Alexandria"}], "energy_above_that_mixture_meV_per_atom": 94}, "notes_on_the_results": {"notes": ["The relaxed crystal is itself among the listed phases, one built by analogy with a form of LaRh₃Ga₂.", "No lower state came from starting with parallel spins."]}, "run_times": {"relaxation_and_ground_state": ["The learned potential PET-MAD, first guess at the structure, which DFT may not use (6 atoms): 13 s on 4 vCPUs (AMD EPYC).", "r²SCAN single point, 5 runs (6 atoms): from 6 s (96 k-points, spin-polarised) to 14 s (1,053 k-points) on 4 vCPUs (Intel Xeon), summing to 52 s.", "r²SCAN relaxation (6 atoms, 490 k-points, 4 steps): 11 s on 4 vCPUs (Intel Xeon).", "r²SCAN single point with band energies (6 atoms, 539 k-points, bands at 190 k-points): 11 s on 4 vCPUs (Intel Xeon).", "Together these used 5.8 vCPU-minutes."]}}